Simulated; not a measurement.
{"step": "AlClI3* → AlClI2* + I*", "face": "Al₃Sc(111)", "about": "Part of a network of reactions for the thermal atomic layer deposition of Al3Sc on itself. The slab was cut from the crystal at rev-vdW-DF2's lattice (a = 4.094 Å), and is 7.3 Å thick, with its lowest 50% of atoms held and Al and Sc outermost. In rev-vdW-DF2 it had the lowest surface energy of 9 endings of 5 low-index faces that aren't polar, each in its smallest cell, at chemical potentials midway between those of the film's equilibria with its two neighbouring solids. In rev-vdW-DF2's tests of this slab with Cl, CO and an adatom, a finer k-mesh than the energies' moved an energy of adsorption by up to 0.03 eV (2.3%), a wider cell (where the site was the same) by 0.04 eV (2.8%), and more held layers by 0.11 eV (7.6%), where the percentages are of those energies' mean size.", "method": "Plane-wave PAW DFT in our DFT code. rev-vdW-DF2 made the structures and vibrations, from starts that learned potentials proposed, and r²SCAN+rVV10, optB88-vdW and RPBE are single points on those structures. optB88-vdW is close kin to rev-vdW-DF2, so their agreement shows little, and RPBE has no dispersion, so it binds large fragments too weakly. A star marks what is adsorbed. Each fragment is alone in its cell on a clean face, where a film that grows is crowded and rough. Energies are electronic, with no zero-point energy unless they say so. The slab is Al48Sc16, with its lowest 32 atoms held, in a cell of 1.16 nm² by 25 Å, with a dipole correction. Its k-mesh is 2×2 shifted for structures and 3×3 shifted for energies, which are extrapolated from a Gaussian smearing of 0.2 eV. Each energy had a search for lower electronic states. rev-vdW-DF2's also tested for a magnet, and the other methods have spin only where it found one. Wavenumbers are with the slab held still, so by the reduced mass the stretch of a bond to one of its atoms is too low, by up to about half where that atom is much the lighter. Reactants and products are each at their lowest found, and apart, from runs that aren't among those timed here. Atoms count as bonded within 1.22 times the sum of their covalent radii plus 0.1 Å, and hollows of different stacking aren't told apart.", "search": "The learned potential PET-MAD began 18 scans and 40 guesses with the bonds half made, and refined the lowest, which it also tried at 24 other places. Another learned potential climbed from 32 copies of the lowest tops. DFT tried 3 of the lowest paths, and a lower one may exist. Moves between sites and conformers are taken to be faster than the step. One calculator jumped between all these structures, which is the likely cause of any warning on its trajectory's energy.", "known_errors": ["Against 15 barriers of small molecules on Ru, Rh, Ir and NiAl, derived from measurements (three are those of functionals that match molecular beams, one of them RPBE), the mean absolute error was 0.41 eV (46% of the mean size) in rev-vdW-DF2, 0.50 (55%) in r²SCAN+rVV10, 0.35 (39%) in optB88-vdW and 0.16 (18%) in RPBE. On average rev-vdW-DF2 put the 7 from the gas 0.56 eV (77%) too low, the 5 splittings on the surface 0.29 eV (31%) too low and the 3 recombinations 0.28 eV (22%) too high. In rev-vdW-DF2, 29 differences between them of over 0.2 eV (0.87 on average) were 58% off, and 86% had the right sign. So rev-vdW-DF2 missed our pass mark (0.2 eV and 25%, with differences under 50% off and 85% right in sign). RPBE met it. Trends between faces are barely tested. No measured case had a halogen, a precursor or a large ligand, or was on Mo or a silicide.", "In all 26 whole reactions that were checked against tabulated enthalpies (of metal halides, carbonyls and RuO₄), all four methods put the way from the gaseous precursor to the film too far uphill, by a mean 1.6 to 1.9 eV a molecule (47% to 57% of the mean size). Their spread doesn't show this error, and how it's shared among the steps is unknown.", "A random 162 steps were searched again on PET-MAD alone, about three times as hard and from another seed. In rev-vdW-DF2 its top was over 0.1 eV lower (about 14% of a typical barrier) in 24, and that much higher in 11. Only 10 of the lower ones were converged saddles that lead to the products, and those were at most 0.5 eV lower.", "As a test of the program alone, VASP made r²SCAN+rVV10 single points on the same structures for 1099 steps of smaller fragments without spin. Its barriers differed from our DFT code's by a mean 0.004 eV (0.6% of their mean size), and by at most 0.03."], "outcome": "The top is a saddle that was converged on DFT's forces, with a negative curvature along its mode. DFT relaxations from its two sides gave the structures before and after it. Those could stop at 0.05 eV/Å, so either may be a shelf and no true minimum.", "top_above_the_reactants_eV": {"rev-vdW-DF2": 0.17, "r²SCAN+rVV10": 0.21, "optB88-vdW": 0.25, "RPBE": 0.28, "range": "0.11 eV, 48% of their mean size (0.08 eV without RPBE)"}, "reaction_energy_eV": {"rev-vdW-DF2": -0.84, "r²SCAN+rVV10": -0.85, "optB88-vdW": -0.76, "RPBE": -0.68, "range": "0.17 eV, 22% of their mean size (0.09 eV without RPBE)", "signs": "agree"}, "rates": {"about": "By transition-state theory, at kT/h over the highest in free energy of the top and the two sides, with no tunnelling, diffusion or count of equivalent paths. Where two fragments meet, a constant is per site, and is to be multiplied by both coverages. The adsorbate's atoms vibrate harmonically on a rigid slab, with imaginary modes and those under 50 cm⁻¹ raised to that, which understates the entropy of what is loosely bound.", "°C": [200, 300, 400], "forward": {"rev-vdW-DF2_zero_point_change_to_the_top_eV": -0.01, "rev-vdW-DF2_prefactor_over_the_top_at_300_°C_per_s": "1.9e+12", "log10_rate_constant_per_s": {"rev-vdW-DF2": [10.6, 10.9, 11.1], "r²SCAN+rVV10": [10.1, 10.5, 10.8], "optB88-vdW": [9.8, 10.2, 10.5], "RPBE": [9.4, 9.9, 10.3], "range": [1.2, 1.0, 0.8], "range_without_RPBE": [0.8, 0.7, 0.6]}}, "backward": {"rev-vdW-DF2_zero_point_change_to_the_top_eV": 0.0, "rev-vdW-DF2_prefactor_over_the_top_at_300_°C_per_s": "1.3e+12", "log10_rate_constant_per_s": {"rev-vdW-DF2": [1.3, 3.2, 4.5], "r²SCAN+rVV10": [0.8, 2.8, 4.1], "optB88-vdW": [1.4, 3.2, 4.6], "RPBE": [2.0, 3.7, 5.0], "range": [1.2, 0.9, 0.9], "range_without_RPBE": [0.6, 0.4, 0.5]}}}, "in_rev-vdW-DF2": {"apart": {"AlClI3*": "I to 1 Sc (×3)", "AlClI2*": "Al to 2 Al and 1 Sc; Cl to 1 Sc; I to 1 Sc (×2)", "I*": "I to 2 Al and 1 Sc"}, "along_the_path": {"before": {"eV_against_the_top_on_the_structures_mesh": -0.14, "parting_Al1–I3_Å": 2.63, "bonded": "I to 1 Sc (×3)"}, "top": {"eV_against_the_top_on_the_structures_mesh": 0.0, "parting_Al1–I3_Å": 2.75, "bonded": "I to 1 Al and 1 Sc (×2); I to 1 Sc"}, "after": {"eV_against_the_top_on_the_structures_mesh": -0.82, "parting_Al1–I3_Å": 3.95, "bonded": "Al to 2 Al and 1 Sc; I to 1 Al and 1 Sc (×2); I to 1 Sc"}}, "at_the_top": {"bonds_to_the_slab_Å": {"I3–Sc(s)": [3.04], "I3–Al(s)": [3.1], "I4–Sc(s)": [3.04], "I4–Al(s)": [3.12], "I5–Sc(s)": [3.01]}, "own_bonds_Å": {"Al1–Cl2": 2.14, "Al1–I3": 2.75, "Al1–I4": 2.74, "Al1–I5": 2.61}, "bader_charge_e": -0.88, "bader_charges_e": {"Al1": 1.93, "Cl2": -0.8, "I3": -0.66, "I4": -0.66, "I5": -0.69}, "work_function_eV": {"clean": 4.43, "with_it": 4.94}, "d_band_centre_of_the_bonded_atoms_when_clean_eV": 1.95, "largest_move_of_a_slab_atom_Å": 0.17, "wavenumbers_cm-1": "59i 20 26 29 33 35 57 71 82 106 113 118 231 278 452", "structure_Å": "Al1 0.00 0.00 3.00; Cl2 0.34 -0.19 5.11; I3 2.26 1.50 2.56; I4 -0.15 -2.70 2.56; I5 -2.25 1.31 2.92; Sc(s) 3.68 1.22 -0.12; Al(s) 0.75 1.15 -0.13; Sc(s) 0.80 -3.76 -0.12; Al(s) -0.60 -1.19 -0.13; Sc(s) -2.09 1.23 -0.08"}}, "notes": ["Past the top further bonds part, to give AlClI* + 2 I*, so the path doesn't end at the equation's products, and any backward rate follows only from detailed balance."], "run_times": ["a search for a fragment's poses with the learned potential PET-MAD (69 atoms): 631 s on 16 vCPUs (AMD EPYC).", "a search for a step's saddles with the learned potential PET-MAD (69 atoms): 1,134 s on 16 vCPUs (AMD EPYC).", "rev-vdW-DF2 search for a saddle and its ends in our DFT code, with the learned potential PET-MAD choosing the steps, 2 runs (69 atoms): 350 to 490 s each on 16 vCPUs (AMD EPYC).", "rev-vdW-DF2 relaxation of a slab in our DFT code (64 atoms): 17 s on 16 vCPUs (AMD EPYC).", "rev-vdW-DF2 single point on a slab in our DFT code, with a search for lower electronic states, 3 runs (64 to 69 atoms): 14 to 202 s each on 16 vCPUs (AMD EPYC).", "r²SCAN+rVV10 single point on a slab in our DFT code, with a search for lower electronic states, 2 runs (64 to 69 atoms): 59 to 109 s each on 16 vCPUs (AMD EPYC).", "optB88-vdW single point on a slab in our DFT code, with a search for lower electronic states, 2 runs (64 to 69 atoms): 23 to 41 s each on 16 vCPUs (AMD EPYC).", "RPBE single point on a slab in our DFT code, with a search for lower electronic states, 2 runs (64 to 69 atoms): 12 to 35 s each on 16 vCPUs (AMD EPYC).", "searches for saddles and their ends with a learned potential, and not DFT (69 atoms): 18 s on one shared H100.", "rev-vdW-DF2 force constants of an adsorbate by finite differences in our DFT code (69 atoms): 391 s on 16 vCPUs (AMD EPYC)."]}